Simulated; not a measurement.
{"formula": "Ca2FePdO6", "space_group": "P2_1/c", "property": "band gap", "method": {"name": "HSE06, without phonons or spin–orbit coupling", "program": "dft", "known_error": "In our tests on 44 magnetic insulators of 3d metals, HSE06 missed the measured gap, mostly an edge of absorption, by 0.7 eV on average, and was usually too wide."}, "notes": ["Those differ slightly, which adds to the error of any difference between the runs, and can by itself fail a check.", "Whether the gap is direct is judged in the zone of the magnetic cell, which is twice as large as the crystal's primitive cell and folds its bands.", "HSE06 can hold up moments and open a false gap in a compound that is really a metal, as many with one d electron or a mixed valence are.", "The remaining notes are on the crystal's structure and ground state.", "r²SCAN+U can choose the wrong magnetic order, or give one to a crystal that really has none."], "caution": "The crystal's structure or ground state is in some doubt; see the notes after the results.", "values": {"band_gap_eV": 0.42, "gap_type": "indirect", "least_direct_gap_eV": 0.62, "sizes_of_the_largest_moments_within_atomic_spheres_μB": {"Fe": 3.47}}, "structure": {"cell": {"a": 5.371, "b": 5.525, "c": 9.199, "beta": 125.04}, "sites": [["Ca", "4e", 0.2646, 0.0575, 0.7508], ["Fe", "2a", 0, 0, 0], ["Pd", "2d", 0.5, 0, 0.5], ["O", "4e", 0.1532, 0.0265, 0.2451], ["O", "4e", 0.2443, 0.7057, 0.0467], ["O", "4e", 0.343, 0.1997, 0.0448]], "relaxed_in": "r²SCAN+U (U = 2.5 eV on Fe)", "starting_structure": "a calculated one from the Alexandria database"}, "ground_state": {"method": "r²SCAN+U", "program": "dft", "energy_above_hull_meV_per_atom": 42, "band_gap_eV": 0.0, "magnetic_order": "antiferromagnetic"}, "notes_on_the_results": {"notes": ["The remaining notes are on the crystal's structure and ground state.", "The crystal comes out as a metal with its U, which suits insulators: a U favours moments, and an order of charges or orbitals that would open a gap can be missed."]}, "run_times": {"this_property": ["HSE06 single point with band energies, 2 runs (40 atoms, 45 k-points, spin-polarised): 2.4 min (bands at 10 k-points) and 3.3 min (bands at 7 k-points) on 32 vCPUs (AMD EPYC).", "PBEsol+U single point, 2 runs (40 atoms, 9 k-points, spin-polarised): 22 to 23 s each on 4 vCPUs (AMD EPYC).", "PBEsol+U search for the lowest filling of the orbitals (40 atoms, 9 k-points, spin-polarised, light settings): 36 s on 4 vCPUs (AMD EPYC).", "HSE06 single point with band energies (40 atoms, 45 k-points, bands at 10 k-points, spin-polarised): 22 min on 32 vCPUs (AMD EPYC).", "Together these used 15 vCPU-hours."]}}